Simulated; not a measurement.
{"material": "amorphous Zn₄₁Sn₂₅W₂₀Ga₁₄ oxide", "family": "amorphous oxide semiconductors", "design": {"base": "Zn", "second": "Ga", "second_percent": 14, "third": "Sn", "third_percent": 25, "fourth": "W", "fourth_percent": 20}, "nominal_atomic_percent": {"Ga": 5.15, "O": 63.24, "Sn": 9.19, "W": 7.35, "Zn": 15.07}, "method": "One cell of this glass, which learned potentials quenched from the melt and DFT then relaxed. One cell's values scatter about the glass's. Springs kept the hot anions from pairing. So fast a quench leaves more disorder than a real glass has, and the composition may really crystallise or unmix. VASP then calculated the cells in r²SCAN+rVV10 at one k-point, without spin. A cell counts as relaxed if no force is over 0.15 eV/Å. A learned potential proposes how the ions follow a strain or a field, and directions in which it slides are pinned. That can leave one cell's modulus a fifth too high. The moduli are Voigt's averages, an upper bound. Neighbours are counted within 1.32 times the cation's usual distance to its three nearest anions, and their means are over the cations. The mean bond length averages each kind of bond's median. The formation energy is from the elements' crystals and molecules, whose runs had their own cutoff and k-meshes, with no correction. The electrons' responses are plain r²SCAN's. The spectrum is of independent electrons on a finer mesh, with the empty bands raised by HSE06's shift. Tauc's line is fitted where α is 30,000 to 200,000 per cm, and no gap is given where it ends well below the cells' lowest transitions. The index is at 633 nm, from ε∞ in a finite field, with that spectrum's dispersion.", "check_against_measurements": {"summary": "Against measurements on dense films and bulk glasses of oxides and oxynitrides, this method's mean error, and its root-mean-square error in a change, were: density 1% low and 5% (45 cases); Young's modulus 18% low and 21% (29 cases); index 1% high and 3% (34 cases); dielectric constant κ 3% low and 37% (76 cases); Tauc gap 13% low and 23% (31 cases, and 1 with no value). Over amorphous materials of all sorts, they were 1% high and 2% for 50 bond lengths, and 1% high and 13% for 53 coordination numbers. No formation energy or thermal conductivity was compared.", "properties": {"density": {"bar": "met", "least_change_taken_as_resolved": "12%"}, "Young's modulus": {"bar": "missed, with an error in a change of 21% (23% among films), against a bar of 11% and 64% for predicting no change", "least_change_taken_as_resolved": "26%"}, "refractive index": {"bar": "missed, with an error in a change of 4.1% among films, against a bar of 3.5% and 19% for predicting no change", "least_change_taken_as_resolved": "7%"}, "dielectric constant κ": {"bar": "missed, with an error in a change of 37% (45% among films), against a bar of 15% and 90% for predicting no change", "least_change_taken_as_resolved": "57%"}, "mean bond length": {"bar": "missed, with an error in a change of 2.7% among films, against a bar of 2% and 22% for predicting no change", "least_change_taken_as_resolved": "4%"}, "mean coordination number": {"bar": "missed, with an error in a change of 13% (15% among films), against a bar of 10% and 69% for predicting no change", "least_change_taken_as_resolved": "17%"}}}, "atoms_in_the_cell": {"Ga": 4, "O": 63, "Sn": 9, "W": 8, "Zn": 15}, "density_g_per_cm3": 6.042, "youngs_modulus_gpa": 75.039, "mean_coordination": 4.861, "mean_bond_length_angstrom": 1.963, "formation_energy_ev_per_atom": -1.858, "bulk_modulus_gpa": 75.022, "shear_modulus_gpa": 28.14, "failures": [], "structure_from_the_learned_potential": {"cubic_cell_side_angstrom": 11.141, "positions_angstrom": {"Ga": [[8.24, 5.3, 9.038], [10.842, 5.496, 2.046], [10.501, 1.328, 8.514], [6.433, 7.404, 10.735]], "O": [[3.663, 2.981, 4.148], [8.215, 9.052, 3.662], [10.236, 1.569, 10.34], [8.338, 4.222, 10.632], [3.977, 7.586, 4.926], [4.676, 4.926, 6.486], [3.051, 8.89, 7.415], [10.0, 4.019, 5.211], [5.388, 2.282, 6.238], [8.409, 0.167, 2.414], [9.742, 6.703, 5.206], [9.267, 2.809, 8.319], [3.307, 6.154, 9.83], [0.783, 4.204, 3.075], [0.396, 4.992, 0.397], [6.575, 3.405, 2.105], [7.427, 6.075, 2.978], [6.933, 6.474, 5.451], [0.07, 10.503, 1.337], [7.339, 8.619, 0.692], [3.122, 0.818, 10.727], [1.562, 3.274, 9.965], [4.191, 3.422, 8.729], [5.503, 0.02, 1.007], [1.877, 9.282, 3.471], [7.248, 3.772, 5.095], [10.409, 10.168, 4.613], [3.294, 0.675, 8.044], [9.335, 6.508, 1.227], [5.319, 8.382, 9.61], [9.449, 1.398, 4.46], [5.92, 1.249, 3.688], [5.389, 7.472, 7.138], [7.859, 8.586, 7.144], [0.948, 1.337, 4.209], [10.561, 2.156, 1.701], [5.509, 10.251, 7.147], [1.377, 10.453, 6.416], [9.92, 9.42, 10.254], [1.109, 7.917, 0.501], [9.374, 4.398, 2.745], [9.727, 0.01, 7.455], [1.152, 7.758, 5.657], [7.524, 10.917, 5.479], [6.516, 2.063, 8.76], [0.65, 6.904, 2.868], [3.389, 4.312, 1.218], [3.087, 9.494, 1.153], [6.119, 5.921, 0.597], [6.781, 4.668, 8.097], [9.563, 5.543, 7.77], [2.302, 9.399, 9.661], [3.326, 6.967, 2.062], [10.627, 8.131, 7.795], [0.724, 0.019, 9.007], [2.97, 0.925, 2.343], [0.749, 5.397, 6.891], [3.793, 10.764, 4.989], [7.839, 1.006, 0.142], [7.927, 7.003, 9.671], [5.007, 5.295, 3.854], [7.371, 9.904, 9.211], [0.398, 2.159, 7.142]], "Sn": [[9.203, 9.508, 8.363], [5.666, 3.168, 4.107], [10.617, 2.785, 3.631], [7.783, 4.883, 1.35], [9.693, 0.56, 0.864], [2.746, 9.118, 5.388], [2.284, 4.917, 10.823], [10.465, 3.856, 7.127], [8.404, 5.244, 4.553]], "W": [[3.693, 0.017, 1.035], [1.889, 7.962, 2.096], [10.983, 6.914, 6.489], [6.221, 8.875, 7.911], [5.671, 3.253, 7.773], [5.164, 6.264, 5.465], [8.7, 10.702, 4.192], [2.158, 10.482, 8.109]], "Zn": [[6.79, 1.405, 1.949], [2.941, 1.22, 4.378], [5.609, 0.321, 5.45], [3.378, 7.859, 9.187], [8.115, 2.373, 9.883], [2.893, 2.137, 9.278], [6.978, 10.378, 11.034], [9.256, 7.796, 10.995], [11.022, 0.611, 5.846], [2.583, 3.793, 2.869], [0.687, 9.668, 10.744], [4.739, 5.568, 1.885], [0.63, 10.838, 3.176], [7.973, 7.79, 2.349], [0.018, 3.082, 0.05]]}}, "structure_relaxed_by_dft": {"cubic_cell_side_angstrom": 10.973, "positions_angstrom": {"Ga": [[8.212, 5.241, 8.954], [10.964, 5.33, 2.062], [10.303, 1.228, 8.422], [6.355, 7.237, 10.664]], "O": [[3.799, 2.748, 3.939], [7.093, 9.301, 3.931], [10.424, 1.464, 10.232], [8.483, 4.101, 10.533], [4.054, 7.47, 4.745], [4.575, 4.825, 6.461], [2.921, 8.595, 7.205], [10.035, 3.922, 5.359], [5.226, 2.301, 6.233], [8.257, 10.941, 2.239], [9.624, 6.686, 5.202], [9.198, 2.782, 8.233], [3.465, 6.059, 9.817], [0.969, 3.996, 3.104], [0.676, 4.728, 0.429], [6.631, 3.383, 2.13], [7.513, 6.121, 3.025], [6.89, 6.393, 5.455], [0.173, 10.321, 1.339], [7.173, 8.469, 0.848], [2.73, 1.1, 10.315], [1.089, 3.613, 9.081], [3.822, 3.418, 8.679], [5.278, 0.367, 0.724], [1.91, 9.152, 3.333], [7.18, 3.755, 5.184], [9.732, 9.995, 4.478], [3.165, 0.658, 7.69], [9.484, 6.217, 1.139], [5.241, 8.224, 9.576], [9.111, 1.498, 4.389], [6.349, 1.113, 3.655], [5.266, 7.281, 7.095], [7.743, 8.424, 7.079], [0.811, 1.141, 4.161], [10.141, 2.268, 1.691], [5.255, 10.027, 7.261], [1.304, 10.19, 6.17], [9.765, 9.298, 10.229], [1.257, 7.732, 0.357], [9.371, 4.402, 2.918], [9.472, 10.949, 7.358], [1.16, 7.632, 5.428], [7.292, 0.144, 5.828], [6.179, 2.069, 8.747], [1.01, 6.726, 2.765], [3.466, 3.988, 0.918], [3.005, 9.581, 1.043], [6.182, 5.686, 0.601], [6.609, 4.62, 8.196], [9.579, 5.49, 7.736], [2.473, 9.289, 9.47], [3.632, 6.98, 1.834], [10.635, 8.083, 7.734], [0.616, 10.725, 8.767], [2.803, 1.216, 2.109], [0.99, 5.415, 6.869], [3.798, 10.612, 4.859], [7.821, 1.008, 10.969], [7.882, 6.946, 9.591], [5.029, 5.142, 3.782], [7.264, 9.729, 9.158], [0.537, 1.973, 7.103]], "Sn": [[9.079, 9.292, 8.332], [5.761, 3.011, 4.069], [10.487, 2.724, 3.653], [7.887, 4.886, 1.44], [9.627, 0.534, 0.862], [2.765, 8.941, 5.186], [2.372, 4.598, 10.32], [10.67, 3.828, 7.29], [8.422, 5.163, 4.64]], "W": [[3.46, 0.315, 0.741], [2.113, 7.871, 1.907], [10.926, 6.838, 6.435], [6.114, 8.663, 7.905], [5.383, 3.314, 7.765], [5.138, 6.119, 5.374], [8.044, 10.838, 4.244], [2.103, 10.222, 7.873]], "Zn": [[6.819, 1.442, 1.734], [2.776, 1.123, 4.23], [5.359, 0.345, 5.761], [3.346, 7.635, 8.944], [7.876, 2.355, 9.614], [2.252, 2.178, 8.458], [6.848, 10.237, 0.002], [9.135, 7.726, 0.117], [10.652, 0.427, 5.748], [2.638, 3.347, 2.515], [0.759, 9.504, 10.563], [4.687, 5.271, 1.749], [0.29, 10.35, 3.263], [7.261, 7.946, 2.719], [10.496, 3.297, 10.856]]}}, "run_times": ["melt and quench on the learned potential PET-MAD-S 1.6 (with VASP's single points, to correct its pressure), 6 runs (98 to 100 atoms): 3,427 to 6,060 s each on 16 vCPUs (AMD EPYC).", "r²SCAN+rVV10 relaxation in VASP, 6 runs (98 to 100 atoms): 2,430 to 18,423 s each on 16 vCPUs (AMD EPYC, Intel Xeon).", "r²SCAN response to a field in VASP, 4 runs (98 to 100 atoms): 2,896 to 5,899 s each on 16 vCPUs (AMD EPYC, Intel Xeon).", "r²SCAN+rVV10 force constants in VASP, 4 runs (98 to 100 atoms): 1,474 to 3,597 s each on 16 vCPUs (AMD EPYC, Intel Xeon).", "r²SCAN+rVV10 elastic constants in VASP, 6 runs (98 to 100 atoms): 3,433 to 4,543 s each on 16 vCPUs (AMD EPYC, Intel Xeon).", "HSE06 levels in VASP, 4 runs (98 to 100 atoms): 339 to 663 s each on 16 vCPUs (AMD EPYC).", "r²SCAN optical spectrum in VASP, 4 runs (98 to 100 atoms): 1,117 to 3,270 s each on 16 vCPUs (AMD EPYC, Intel Xeon)."]}